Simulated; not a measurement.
{"formula": "Bi2PdO4", "space_group": "P4/ncc", "property": "orbital make-up of the electronic states", "method": {"name": "r²SCAN, with Löwdin's projections of the states", "program": "our DFT code", "known_error": "In our tests on 61 crystals, our DFT code and VASP agreed within 0.05 eV on a centre and 1 point on a share nine times in ten, but another choice of orbitals often changes a share by 10 to 60% of itself, and typically moves a centre by 0.1 eV, or by 0.3 for an early metal's d and 0.7 for a metal's p."}, "notes": ["Our DFT code projects the states on free atoms' orbitals, made orthogonal by Löwdin's method, and our own script averages over energy, so counts and shares are approximate.", "A shell's centre is the mean energy of the middle 80% of its filled states, over all its element's atoms, and its marks are the means around their 10% and 90% points. Its count includes its share of the bonds, so a formally empty shell has one too.", "What a shell has below the lowest energy that is counted, as in the 2s bands of N, O and F, is left out, so its count can be short.", "Energies are from the valence-band top, and states are counted down to −12 eV, or −17 for Bi 6s. A shell may have gaps between its marks, so its centre is a mean and needn't be a level. Weight in a distant band can pull a mark far out, and the centre too.", "The shares of the highest filled and the lowest empty state are means over any states that are degenerate with them. Those within 0.3 eV can differ, since a flatter band nearby can outweigh that state.", "The rest of the states lies in shells that aren't named, such as most elements' outer s, or in no orbital, as between the atoms. Most metals' empty p shells aren't projected on, so their neighbours' counts and shares take in part of that weight.", "These states are calculated without spin–orbit coupling, which would split Bi 6p."], "caution": "The crystal's structure or ground state is in some doubt; see the notes after the results.", "values": {"filled_shells": {"Bi 6s": {"electrons_per_atom": 1.7, "centre_eV": -10.22, "lower_mark_eV": -11.9, "upper_mark_eV": -3.6}, "Bi 6p": {"electrons_per_atom": 1.4, "centre_eV": -5.19, "lower_mark_eV": -7.0, "upper_mark_eV": -2.1}, "Pd 4d": {"electrons_per_atom": 8.6, "centre_eV": -2.91, "lower_mark_eV": -6.3, "upper_mark_eV": -1.2}, "O 2p": {"electrons_per_atom": 4.9, "centre_eV": -4.67, "lower_mark_eV": -7.3, "upper_mark_eV": -2.3}}, "shares_within_0.3_eV_of_the_valence_band_top_percent": {"Pd 4d": 77, "O 2p": 15, "Bi 6p": 1, "the rest": 7}, "shares_within_0.3_eV_of_the_conduction_band_bottom_percent": {"Pd 4d": 38, "Bi 6p": 26, "O 2p": 19, "Bi 6s": 2, "the rest": 15}, "shares_of_the_highest_filled_state_percent": {"Pd 4d": 78, "O 2p": 16, "the rest": 6}, "shares_of_the_lowest_empty_state_percent": {"Pd 4d": 39, "Bi 6p": 27, "O 2p": 16, "Bi 6s": 2, "the rest": 16}}, "structure": {"origin_choice": 2, "cell": {"a": 8.654, "c": 5.948}, "sites": [["Bi", "8f", 0.0787, 0.9213, 0.25], ["Pd", "4c", 0.25, 0.25, 0.0811], ["O", "16g", 0.0432, 0.1406, 0.0879]], "relaxed_in": "r²SCAN", "starting_structure": "a measured one from the Crystallography Open Database"}, "ground_state": {"method": "r²SCAN", "program": "our DFT code", "energy_above_hull_meV_per_atom": 0, "magnetic_order": "none"}, "notes_on_the_results": {"notes": ["The remaining notes are on the crystal's structure and ground state.", "The ground state's band edges weren't searched for again with spin–orbit coupling, so its gap with that may be too wide.", "In r²SCAN, a gap as narrow as this crystal's is often half the real one, or less."]}, "run_times": {"this_property": ["Our DFT code, r²SCAN single point with density of states (28 atoms, 80 k-points, 490-point k-mesh for the density of states): 40 s on 16 vCPUs (AMD EPYC)."]}}